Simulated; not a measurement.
{"formula": "Sc6Ru2Bi", "space_group": "Immm", "property": "orbital make-up of the electronic states", "method": {"name": "r²SCAN, with Löwdin's projections of the states", "program": "our DFT code", "known_error": "In our tests on 61 crystals, our DFT code and VASP agreed within 0.05 eV on a centre and 1 point on a share nine times in ten, but another choice of orbitals often changes a share by 10 to 60% of itself, and typically moves a centre by 0.1 eV, or by 0.3 for an early metal's d and 0.7 for a metal's p."}, "notes": ["Our DFT code projects the states on free atoms' orbitals, made orthogonal by Löwdin's method, and our own script averages over energy, so counts and shares are approximate.", "A shell's centre is the mean energy of the middle 80% of its filled states, over all its element's atoms, and its marks are the means around their 10% and 90% points. Its count includes its share of the bonds, so a formally empty shell has one too.", "Energies are from the Fermi level, and states are counted down to −12 eV, or −17 for Sc 3d, Bi 6s and Bi 6p. A shell may have gaps between its marks, so its centre is a mean and needn't be a level. Weight in a distant band can pull a mark far out, and the centre too.", "Densities of states are of both spins, and are converged to about 5%, except beside narrow peaks and in dips. Those at the Fermi level are averaged over about 0.1 eV, so beside a steep edge they take in its tail.", "The rest of the states lies in shells that aren't named, such as most elements' outer s, or in no orbital, as between the atoms. Most metals' empty p shells aren't projected on, so their neighbours' counts and shares take in part of that weight.", "The d shell of Sc is wide enough to take in part of the neighbours' states, so its weight in the filled states and at the Fermi level can be too high.", "These states are calculated without spin–orbit coupling, which would split Bi 6p."], "structure": {"cell": {"a": 8.896, "b": 9.05, "c": 9.757}, "sites": [["Sc", "8l", 0, 0.2826, 0.2379], ["Sc", "8m", 0.188, 0, 0.1704], ["Sc", "8n", 0.2887, 0.3155, 0], ["Ru", "4g", 0, 0.1664, 0], ["Ru", "4i", 0, 0, 0.3677], ["Bi", "2b", 0, 0.5, 0.5], ["Bi", "2d", 0.5, 0, 0.5]], "relaxed_in": "r²SCAN", "starting_structure": "a calculated one from the Alexandria database"}, "values": {"filled_shells": {"Sc 3d": {"electrons_per_atom": 1.8, "centre_eV": -1.65, "lower_mark_eV": -3.5, "upper_mark_eV": -0.2}, "Ru 4d": {"electrons_per_atom": 7.6, "centre_eV": -2.33, "lower_mark_eV": -3.4, "upper_mark_eV": -1.1}, "Bi 6s": {"electrons_per_atom": 1.7, "centre_eV": -11.75, "lower_mark_eV": -12.0, "upper_mark_eV": -9.4}, "Bi 6p": {"electrons_per_atom": 3.9, "centre_eV": -3.46, "lower_mark_eV": -4.8, "upper_mark_eV": -1.6}}, "states_at_the_fermi_level_per_eV_per_atom": 0.9, "mean_states_per_eV_per_atom_in_ranges_from_the_fermi_level": {"−1.5 to 0 eV": 0.75, "−0.3 to 0 eV": 0.85, "0 to 0.3 eV": 0.64, "0 to 1.5 eV": 1.2}, "shares_at_the_fermi_level_percent": {"Sc 3d": 74, "Ru 4d": 8, "Bi 6p": 1, "the rest": 16}, "states_at_the_fermi_level_per_eV_per_atom_of_its_element": {"Sc 3d": 1.0, "Ru 4d": 0.34, "Bi 6s": 0.01, "Bi 6p": 0.096}}, "ground_state": {"method": "r²SCAN", "program": "our DFT code", "energy_above_hull_meV_per_atom": 79, "magnetic_order": "none"}, "notes_on_the_results": {"notes": ["Within 1.5 eV of the Fermi level the density of states, per eV and atom and averaged over about 0.1 eV, is highest (1.85) at +1.10 eV. Within 1.5 eV of the Fermi level it is lowest (0.41) at −0.95 eV."]}, "run_times": {"this_property": ["Our DFT code, r²SCAN single point with density of states (18 atoms, 6×6×6 k-mesh, 11×11×11 k-mesh for the density of states): 99 s on 16 vCPUs (Intel Xeon)."]}}